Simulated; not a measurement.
{"formula": "RbZnScF6", "space_group": "Imma", "property": "spin–orbit splittings at the band edges", "method": {"name": "r²SCAN with spin–orbit coupling", "program": "dft", "known_error": "In our tests on 11 semiconductors with no atom heavier than tellurium, r²SCAN's split-off energies were typically 5% under the measured ones (in Carrier and Wei, arXiv:cond-mat/0403409), while its gaps are usually too narrow, and its spin splittings have had only one test against measurement (Sakano et al., arXiv:1205.3005)."}, "notes": ["The bands, and so the gap, were made self-consistent with spin–orbit coupling, with no atom moved.", "The crystal has an inversion, which with time reversal keeps every level twofold, so no band's spins are split.", "Coordinates of k are in the reciprocal axes of the conventional cell.", "The remaining notes are on the crystal's structure and ground state.", "The gap of a halide in r²SCAN is typically 25 to 35% too narrow, by our tests."], "values": {"r²SCAN_gap_without_the_coupling_eV": 5.36, "r²SCAN_gap_with_the_coupling_eV": 5.35, "valence_top_at": "zone-boundary point k = (0, 0, 1)", "conduction_bottom_at": "Γ", "valence_spin_splitting_meV": 0, "valence_spin_splitting_coefficient_α_eV_Å": 0, "conduction_spin_splitting_meV": 0, "conduction_spin_splitting_coefficient_α_eV_Å": 0}, "structure": {"cell": {"a": 7.302, "b": 7.626, "c": 10.705}, "sites": [["Rb", "4e", 0, 0.25, 0.5787], ["Zn", "4c", 0.25, 0.25, 0.25], ["Sc", "4a", 0, 0, 0], ["F", "4e", 0, 0.25, 0.3146], ["F", "4e", 0, 0.25, 0.9329], ["F", "16j", 0.2009, 0.0576, 0.12]], "relaxed_in": "r²SCAN", "starting_structure": "a calculated one from the Alexandria database"}, "ground_state": {"method": "r²SCAN", "program": "dft", "energy_above_hull_meV_per_atom": 31, "magnetic_order": "none"}, "notes_on_the_results": {"notes": ["Without the coupling, neither edge is a threefold level that lies clear of the other bands, so no split-off energy is given."]}, "run_times": {"this_property": ["r²SCAN+SOC single point with band energies (18 atoms, 45 k-points, with a search for the band edges over many further k-points): 32 s on 16 vCPUs (Intel Xeon)."]}}